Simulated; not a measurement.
{"formula": "MgMo2O7", "space_group": "P2_1", "property": "Pockels effect", "method": {"name": "r²SCAN perturbation theory for χ⁽²⁾, the Raman tensors, the Born charges and the vibrations at Γ, in a clamped cell at 0 K and at low optical frequency", "program": "The DFT code, with our own scripts for combining those by Veithen, Gonze and Ghosez's formula", "known_error": "In our tests of χ⁽²⁾, from which the electrons' part follows, on 17 crystals with gaps over 1.5 eV in r²SCAN, a main entry was typically 15% from the one measured with infrared light and at worst 3 times it, in NaNO₂, and small entries were far rougher."}, "notes": ["The electrons' response keeps r²SCAN's own gap, which is about 4.0 eV on its k-mesh, though a mesh can miss the band edges. The electrons' part of r doesn't rest on the vibrations, and is given for its own best directions.", "Here x lies along a, and z is normal to a and b.", "The remaining notes are on the crystal's structure and ground state.", "In a wide-gap oxide of Ti, V, Nb, Ta, Mo or W, the gap in r²SCAN is typically 0 to 15% below the measured edge of absorption, by our tests."], "caution": "The crystal's structure or ground state is in some doubt; see the notes after the results.", "structure": {"cell": {"a": 6.824, "b": 6.564, "c": 7.281, "beta": 102.82}, "sites": [["Mg", "2a", 0.03, 0, 0.1012], ["Mo", "2a", 0.0915, 0.4927, 0.3444], ["Mo", "2a", 0.4431, 0.4013, 0.7664], ["O", "2a", 0.0199, 0.3087, 0.1625], ["O", "2a", 0.0788, 0.7163, 0.2144], ["O", "2a", 0.0777, 1.0094, 0.5148], ["O", "2a", 0.2562, 0.4794, 0.8806], ["O", "2a", 0.3286, 0.0278, 0.1458], ["O", "2a", 0.342, 0.454, 0.5043], ["O", "2a", 0.4769, 0.1467, 0.7914]], "relaxed_in": "r²SCAN", "starting_structure": "a calculated one from the Alexandria database"}, "values": {"largest_r_pm_per_V": null, "largest_n3r_pm_per_V": null, "largest_n3r_over_the_permittivity_along_the_field_pm_per_V": null, "largest_electrons_part_pm_per_V": 0.81, "refractive_indices_for_light_polarised": {"at θ = 59° from z and φ = 180° from x": 1.685, "along b": 1.697, "at θ = 31° from z and φ = 0° from x": 1.797}}, "ground_state": {"method": "r²SCAN", "program": "dft", "energy_above_hull_meV_per_atom": 100, "magnetic_order": "none"}, "notes_on_the_results": {"notes": ["No r is given. A vibration at Γ is imaginary, at 28i cm⁻¹, so in r²SCAN the crystal would distort, unless zero-point motion or heat holds it. The ions' response is given only at a minimum. That vibration's kinetic energy is 46% O, 43% Mo and 11% Mg. Moving the atoms along the vibration at 28i cm⁻¹ would lower the space group to P1.", "The remaining notes are on the crystal's structure and ground state.", "The crystal's relaxation moved far from the starting structure.", "Another structure of this formula, a measured one (COD 2106441) in space group P2_1/c, lies 94 meV per atom below the crystal."]}, "run_times": {"this_property": ["r²SCAN DFPT Raman tensors and χ⁽²⁾ with their ground state (20 atoms, 3×3×3 k-mesh, further k-points of its own for the field's response): 48 s on 16 vCPUs (AMD EPYC).", "r²SCAN DFPT Γ-point phonons, permittivity and Born charges with their ground state (20 atoms, 30 k-points, further k-points of its own for the field's response): 55 s on 16 vCPUs (AMD EPYC).", "Together these used 27 vCPU-minutes."]}}